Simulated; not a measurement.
{"formula": "ZrRu4Sn3", "space_group": "I4/mmm", "property": "relaxed structure and formation energy", "method": {"name": "r²SCAN", "program": "dft", "known_error": "On alloys and other crystals with few anions or none in our tests, it missed measured formation enthalpies by 0.05 eV per atom and volumes by 1.5% on average. Its competing phases and elements may have used any of our builds. Put on one zero, their energies agreed within 0.13 meV per atom in nine of ten, but about one magnetic run in fifty ended in another state."}, "notes": ["A learned potential took the relaxation's first steps, and DFT finished it. No distortion of lower symmetry was looked for, except any that an order of spins or orbitals brings, so the crystal may be unstable against one.", "The values with spin–orbit coupling rest on a further run, with no atom moved. All the others leave it out.", "The hull is built from a list of measured and predicted phases of these elements, in the same method. Most of those were relaxed by a learned potential and then loosely by DFT, which in a few left the potential's cell as it was.", "In our tests the cohesive energies of 22 transition metals missed by 0.4 eV per atom on average, and a compound carries its elements' errors in proportion.", "The states at the Fermi level are averaged over about 0.1 eV.", "A label such as Sn1 counts that element's sites, in the structure's order.", "The formation energy is relative to ω-Zr (lower in r²SCAN than its usual form), hcp Ru and grey Sn.", "Our list of phases has no other structure of this formula, so none was compared.", "r²SCAN puts grey tin, the reference for Sn, about 0.1 eV per atom too far below white tin, the metal (against the real difference in Mehl et al., arXiv:2010.07168). So a metal's formation energy can be about 0.1 eV too high for each Sn atom, as our fit to measured intermetallics also finds, with a wide scatter. That changes its energy above the hull only where elemental Sn is a competing phase."], "structure": {"cell": {"a": 4.538, "c": 12.838}, "sites": [["Zr", "2a", 0, 0, 0], ["Ru", "8g", 0, 0.5, 0.1272], ["Sn", "2b", 0, 0, 0.5], ["Sn", "4e", 0, 0, 0.2483]], "relaxed_in": "r²SCAN", "before_relaxation": {"source": "a calculated one from the Alexandria database", "space_group": "I4/mmm", "cell": {"a": 4.575, "c": 12.944}, "sites": [["Zr", "2a", 0, 0, 0], ["Ru", "8g", 0, 0.5, 0.1271], ["Sn", "2b", 0, 0, 0.5], ["Sn", "4e", 0, 0, 0.2482]]}}, "values": {"formation_energy_eV_per_atom": -0.356, "energy_above_hull_meV_per_atom": 34, "cohesive_energy_eV_per_atom": 5.44, "band_gap_eV": 0.0, "states_at_fermi_level_per_eV_per_atom": 0.23, "unenhanced_sommerfeld_coefficient_mJ_per_K2_per_mol_of_atoms": 0.55, "density_g_per_cm3": 10.7, "volume_Å3_per_atom": 16.53, "magnetic_order": "none", "formation_energy_with_spin_orbit_eV_per_atom": -0.352, "band_gap_with_spin_orbit_eV": 0.0, "states_at_fermi_level_with_spin_orbit_per_eV_per_atom": 0.22, "dimensions_of_bonding": 3, "is_polar": false, "nearest_neighbours_Å": {"Ru–Sn": 2.75, "Zr–Ru": 2.8}, "neighbours": {"Zr": "8 Ru at 2.80 Å and 6 Sn (2 at 3.19 and 4 at 3.21 Å)", "Ru": "6 Sn (2 at 2.75, 2 at 2.78 and 2 at 2.80 Å), 2 Zr at 2.80 Å and 6 Ru (1 at 3.15, 4 at 3.21 and 1 at 3.27 Å)", "Sn1": "8 Ru at 2.80 Å, 4 Zr at 3.21 Å and 2 Sn at 3.23 Å", "Sn2": "8 Ru (4 at 2.75 and 4 at 2.78 Å), 1 Zr at 3.19 Å and 5 Sn (4 at 3.21 and 1 at 3.23 Å)"}, "lowest_mixture_of_other_formulas": [{"formula": "Ru2ZrSn", "space_group": "Fm-3m", "share_of_atoms": 0.5, "formation_energy_eV_per_atom": -0.655, "structure_is_from": "the Materials Project"}, {"formula": "Ru2Sn3", "space_group": "P-4c2", "share_of_atoms": 0.417, "formation_energy_eV_per_atom": -0.151, "structure_is_from": "the Materials Project"}, {"formula": "Ru", "share_of_atoms": 0.083}], "energy_above_that_mixture_meV_per_atom": 34}, "notes_on_the_results": {"notes": ["No lower state came from starting with parallel spins.", "It has no gap, as the valence and conduction bands overlap, by at least 0.36 eV.", "With spin–orbit coupling it has no gap, as the valence and conduction bands overlap by at least 0.30 eV. Without it there is none, as they overlap by at least 0.36 eV. The two overlaps come from different k-points, so a change in them needn't all be the coupling's."]}, "run_times": {"relaxation_and_ground_state": ["The learned potential PET-MAD, first guess at the structure, which DFT may not use (8 atoms): 14 s on 4 vCPUs (AMD EPYC).", "r²SCAN single point, 5 runs (8 atoms): from 7 s (243 k-points, light settings) to 15 s (800 k-points) on 4 vCPUs (AMD EPYC), summing to 54 s.", "r²SCAN relaxation (8 atoms, 256 k-points, 5 steps): 15 s on 4 vCPUs (AMD EPYC).", "r²SCAN single point with band energies, 3 runs (8 atoms, 400 k-points): from 11 s (bands at 55 k-points) to 21 s (bands at 153 k-points) on 4 vCPUs (AMD EPYC), summing to 43 s.", "r²SCAN single point with band energies (8 atoms, 400 k-points, bands at 547 k-points): 12 s on 16 vCPUs (AMD EPYC).", "r²SCAN single point with density of states (8 atoms, 147 k-points, 1,176-point k-mesh for the density of states): 16 s on 4 vCPUs (AMD EPYC).", "r²SCAN+SOC single point with density of states (8 atoms, 147 k-points, 1,176-point k-mesh for the density of states): 40 s on 16 vCPUs (AMD EPYC).", "r²SCAN+SOC single point with band energies (8 atoms, 147 k-points, bands at 10 k-points): 15 s on 4 vCPUs (AMD EPYC).", "Together these used 24 vCPU-minutes."]}}